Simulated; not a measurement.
{"property": "capture of carriers at a defect's level", "host": "β-Ga₂O₃", "formula": "Ga2O3", "space_group": "C2/m", "defect": "an interstitial N", "symbol": "N_i", "level": "(0/-1)", "method": "Every value is calculated by DFT, and not measured, in our plane-wave PAW DFT code. Each is under its method's name: the screened hybrid HSE06; DD-r²SCAN, which is r²SCAN with a share of 1/ε∞ = 0.265 of unscreened exact exchange; the middle-range hybrid HISS; or plain r²SCAN, whose gap is too narrow. The cell has 170 sites, on r²SCAN's lattice, with one mean-value k-point and smooth cutoffs centred on 510 eV (HSE06 and HISS) and 540 eV (DD-r²SCAN and r²SCAN). Each charge's start came from a search of many sites, shapes and spins in r²SCAN and HSE06. HSE06 relaxed those starts. To find two states that a downhill path joins, one charge's structure is then given the other charge and relaxed. Each method relaxed both states at those spins, and followed each along the line through the minima, with closed shells kept unpolarised. Lower electronic states were searched for at both minima's structures, and not at the other points. The points take a looser SCF tolerance than the default, which moved a test's energy by under 0.2 meV. Where the carrier leaves its orbital on the defect, the difference of the two curves is extended as a straight line. Levels have Kumagai and Oba's correction (Phys. Rev. B 89, 195205), and count from that method's own band edges. The ions beyond the cell are added, as a second vibration that a point charge displaces, to the relaxation energies, Huang–Rhys factors, light, barriers and cross-sections. Cross-sections follow Alkauskas, Yan and Van de Walle (Phys. Rev. B 90, 075202), on each method's anharmonic curves. All take HSE06's electron–phonon coupling with the bands within 26 meV of the edge, uncorrected for the cell's charge, and a point charge's Sommerfeld factor at HSE06's harmonic mean mass. That analysis is by our own code. There is no spin–orbit coupling, dispersion term, vibrational entropy or narrowing of the gap by vibrations.", "lab_check": {"result": "This kind missed most of the marks that were set before it was compared with measurements. Only its levels passed. The figures are HSE06's, mostly for Si, Ge and GaN, and no gate oxide or silicon nitride was checked.", "levels": "Passed in HSE06 and DD-r²SCAN, and missed in the other two. 55 of 57 were found, and missed by 0.13 eV on average (10% of the gap), and by up to 0.67. DD-r²SCAN's missed by 0.13, HISS's by 0.18 and r²SCAN's by 0.28. Differences within a host missed by 0.14 eV, which is 90% of their mean size, though those over 0.2 eV had the right sign in 93% of pairs. The only three in oxides (Ga₂O₃ and ZnO) were all about 0.4 eV too shallow (34 to 71% of their depth). HSE06's gaps of GaN and AlN are 8% too narrow, and the other hybrids' 5 to 16% too wide. Oxides' gaps may be further off.", "relaxation_energies": "Missed. 20 were too large by 0.17 eV on average (53% of the measured mean), as an offset and not a factor, and the other hybrids' were larger still. In GaN about 0.07 eV of that comes from how the measured ones are defined. Changes within a host were good to 28%, and those over 0.1 eV had the right sign in 96% of pairs. Ten phonon energies were 37% too low, largely as they leave out the ions beyond the cell.", "light": "Missed. All 16 energies were too low, by 0.45 eV on average (17%; DD-r²SCAN's missed by 12% and HISS's by 11%) and by up to 1.3 in ZnO, though changes over 0.2 eV within a host all had the right sign. Ten widths in GaN were within 11% on average, but their order was unreliable.", "cross_sections": "Missed badly. 30 of 44 got a value. The 16 that release under three times their relaxation energy were off by a median factor of 10, and by up to 10⁵. The other 14 were off by a median factor of about 6,000, and by up to 10¹⁰ or more, nearly all too low, as were all 7 at attractive centres.", "barriers": "Missed. The cross-sections' own had a value for only 11, which missed by 0.02 eV on average, or as much as their size. Of the 16 classical barriers on the curves, 8 were under 0.1 eV, and the rest were 0.12 to 2.3 eV. So a high barrier or a small cross-section here doesn't show that the real capture is slow."}, "known_error": "A random sample, of 69 levels of 25 defects, was repeated in HSE06 in a cell about twice as large, at one k-point. In gaps over 2 eV the levels moved by 0.3% of the gap on average, the relaxation energies by 1.5% of their mean and the barriers by 5% of theirs. In narrower gaps those were 1.3%, 7% and 27%, the last mostly in a few cases. Cross-sections typically moved under twofold, but at worst by over 10⁵ (in Ge). By the later, fuller set of those repeats, about one in nine distances between the minima, and one in seven Huang–Rhys factors, moved by 10% or more. Searching 26 crossings in all coordinates changed their barriers by about 20% of their mean, and lowered 5 by over 0.1 eV. In a small cell, VASP's HSE06 repeated 172 sums of the two relaxation energies to 0.3% of their mean in the wider gaps, and to 0.5% in the narrower. In one more it ended in another electronic state, and was 55% higher. A barrier that rests on an extended curve is rough. Searching 47 defects again, with three times the random moves, found a state that was over 0.1 eV lower at 5 of their 154 stable charges (3%), all in oxides.", "definitions": "Q is the mass-weighted distance along the straight line from the higher charge's minimum (x = 0) to the lower's (x = 1). A charge's relaxation energy is its energy at the other's structure above its own minimum. Its phonon energy is from the cell's curvature along Q about that minimum, and its Huang–Rhys factor counts the phonons in its relaxation. A barrier on the curves is the least classical energy at which the two states meet, with the carrier at its band's edge. Tunnelling or a crossing off the line can make a real activation energy far lower, and a repulsive centre's field adds to it. Marcus's is (released − λ)²/4λ, for the mean relaxation energy λ, where the two are within twofold. A capture is inverted if it releases more than the final charge's relaxation energy. Light's energies are vertical ones, between the level and that band's edge. They're given where they lie in the gap and both charges keep the carrier on the defect, and don't show that it glows. A width is at half height, for a Gaussian. It takes one vibration along the line for all those in the cell, and so is narrower than they would give wherever soft and stiff ones both take part. A cross-section is for direct capture by many phonons alone, into one final structure, and is the coefficient over √(3kT/m), with the density-of-states mass. It leaves out capture through excited or hydrogen-like states, other vibrations, Auger capture and light, so a real one can be far larger. The carrier is taken to be in its band, though many oxides trap holes by themselves. A host's atom between the sites, with an empty site beside it, has sometimes just swung aside by about 1 Å, with its bonds whole. A small v is a vacancy.", "notes_with_values_in_HSE06_unless_they_name_another_method": ["In this host HSE06 traps a hole with no defect, about 0.24 eV from its band's edge. So a defect binds one only by as much as its level is deeper than that.", "Some of these results are doubtful; see the notes after them."], "band_gap_eV": {"HSE06": 4.21, "DD-r²SCAN": 5.54, "HISS": 5.39, "r²SCAN": 3.02}, "level_above_valence_band_eV": {"HSE06": 3.78, "DD-r²SCAN": 4.57, "HISS": 4.46, "r²SCAN": 2.91}, "distance_between_the_minima_u½Å": {"HSE06": 3.24, "DD-r²SCAN": 3.23, "HISS": 3.25, "r²SCAN": 3.15}, "longest_move_of_an_atom_Å": {"HSE06": 0.42, "DD-r²SCAN": 0.41, "HISS": 0.4, "r²SCAN": 0.42}, "part_of_each_relaxation_energy_from_ions_beyond_the_cell_eV": 0.3, "states": [{"charge": 0, "net_spin_μB": 1, "structure_in_HSE06": "One N lies 0.55 Å from a 3-fold site of O, with 1 O at 1.31 Å and 2 Ga at 1.89 to 1.94 Å. Of the host's other atoms, these have drawn apart: Ga–O from 1.83 to 2.45 Å and Ga–O from 1.94 to 2.80 Å.", "relaxation_energy_eV": {"HSE06": 1.36, "DD-r²SCAN": 1.42, "HISS": 1.45, "r²SCAN": 1.28}, "phonon_energy_meV": {"HSE06": 28, "DD-r²SCAN": 29, "HISS": 29, "r²SCAN": 28}, "Huang_Rhys_factor": {"HSE06": 41.0, "DD-r²SCAN": 42.0, "HISS": 43.0, "r²SCAN": 39.0}}, {"charge": -1, "net_spin_μB": 0, "structure_in_HSE06": "One O lies between the sites, with 1 N at 1.41 Å, 2 Ga at 1.86 to 2.11 Å and 1 O at 2.31 Å. One N lies 0.52 Å from a 3-fold site of O, with 1 O at 1.41 Å and 2 Ga at 1.81 to 1.86 Å. Those two atoms are 1.41 Å apart.", "relaxation_energy_eV": {"HSE06": 1.41, "DD-r²SCAN": 1.47, "HISS": 1.5, "r²SCAN": 1.2}, "phonon_energy_meV": {"HSE06": 34, "DD-r²SCAN": 34, "HISS": 34, "r²SCAN": 33}, "Huang_Rhys_factor": {"HSE06": 37.0, "DD-r²SCAN": 38.0, "HISS": 39.0, "r²SCAN": 31.0}}], "electron_capture": {"reaction": "N_i(0) + e⁻ → N_i(-1)", "centre": "neutral", "energy_released_eV": {"HSE06": 0.43, "DD-r²SCAN": 0.97, "HISS": 0.93, "r²SCAN": 0.12}, "barrier_on_the_curves_eV": {"DD-r²SCAN": 0.05, "HISS": 0.06}, "Marcus's_barrier_eV": {"HSE06": 0.16, "DD-r²SCAN": 0.04, "HISS": 0.05, "r²SCAN": 0.25}, "absorbed_light_that_frees_the_carrier_eV": {"HSE06": 1.8, "DD-r²SCAN": 2.39, "HISS": 2.38, "r²SCAN": 1.4}, "direct_multiphonon_cross_section_at_300_K_cm²": {"HSE06": 1.4e-18, "DD-r²SCAN": 2.3e-16, "HISS": 1.5e-16, "r²SCAN": 2e-20}, "its_range_among_the_hybrids_in_decades": 2.2, "in_HSE06": {"coupling_eV_per_u½Å": 0.011, "coupling_taken_at": "N_i(-1)", "Sommerfeld_factor_at_300_K": 1.0, "coefficient_at_300_K_cm³_per_s": 3.1e-11, "cross_section_cm²": {"150 K": 6.4e-20, "450 K": 5.6e-18}, "its_activation_energy_near_300_K_eV": 0.1}}, "hole_capture": {"reaction": "N_i(-1) + h⁺ → N_i(0)", "centre": "attractive", "energy_released_eV": {"HSE06": 3.78, "DD-r²SCAN": 4.57, "HISS": 4.46, "r²SCAN": 2.91}, "barrier_on_the_curves_eV": {"DD-r²SCAN": "over 2.5"}, "Marcus's_barrier_eV": {"HSE06": 1.03, "DD-r²SCAN": 1.69, "HISS": 1.51, "r²SCAN": 0.56}, "emitted_light_eV": {"HSE06": 2.41, "DD-r²SCAN": 3.16, "HISS": 3.01, "r²SCAN": 1.63}, "its_width_at_0_K_eV": {"HSE06": 0.55, "DD-r²SCAN": 0.56, "HISS": 0.56, "r²SCAN": 0.53}, "doubts_on_the_cross_section": "An attractive centre often captures much faster through its hydrogen-like states.", "direct_multiphonon_cross_section_at_300_K_cm²": {"HSE06": "under 1e-24", "DD-r²SCAN": "under 1e-24", "HISS": "under 1e-24", "r²SCAN": 1.7e-19}, "in_HSE06": {"coupling_eV_per_u½Å": 0.018, "coupling_taken_at": "N_i(0)", "Sommerfeld_factor_at_300_K": 28.0}}, "agreement_between_methods": {"the_level_lies": {"in the gap's upper half": "HSE06, DD-r²SCAN, HISS and r²SCAN"}, "the_lower_barrier_on_the_curves_is": {"the electron's": "HSE06, DD-r²SCAN, HISS and r²SCAN"}, "the_electron's_capture_is": {"not inverted": "HSE06, DD-r²SCAN, HISS and r²SCAN"}, "the_hole's_capture_is": {"inverted": "HSE06, DD-r²SCAN, HISS and r²SCAN"}, "range_of_λ_among_the_hybrids_as_percent_of_its_mean": 6}, "atoms_in_HSE06": {"orbital_that_takes_the_carrier": "By Löwdin's projections at x = 0.5 and one k-point, which can make like atoms differ, it has 62% on N1 (mostly p) and 18% on O1 (mostly p), and 0% on the half of the atoms that is furthest from the defect.", "bonds_and_near_distances_that_change_most_Å_from_0_to_-1": ["O1–Ga3 2.568 → 2.115", "O1–N1 1.309 → 1.413", "O2–Ga2 2.153 → 2.245", "Ga4–O3 1.985 → 1.899", "Ga2–N1 1.939 → 1.857", "Ga1–N1 1.888 → 1.807"], "columns": "atom | place at x = 0, in Å from the defect's middle | move to x = 1, in Å | moments at x = 0 and 1, in μB | Bader charges likewise", "nearest_atoms": ["N1 | 0.00 0.00 0.00 | -0.07 0.00 -0.05 | 0.58 0.00 | -0.52 -0.94", "O1 | -0.56 1.16 -0.26 | -0.29 -0.09 -0.29 | 0.26 0.00 | -0.79 -0.95", "Ga1 | 0.53 0.33 1.78 | -0.05 0.04 -0.15 | 0.03 0.00 | 1.94 1.90", "Ga2 | 0.32 -1.19 -1.50 | -0.03 -0.01 0.07 | 0.02 0.00 | 2.00 1.98", "O2 | 0.43 0.49 -2.83 | -0.01 0.02 -0.05 | 0.00 0.00 | -1.34 -1.34", "O3 | -1.67 2.08 -2.28 | -0.06 0.06 -0.12 | 0.00 0.00 | -1.34 -1.34", "Ga3 | -2.91 1.99 -0.86 | 0.14 -0.07 0.03 | 0.01 0.00 | 1.99 2.02", "Ga4 | -1.48 3.52 -3.62 | 0.00 0.01 -0.03 | 0.00 0.00 | 2.05 2.05"]}, "curves_in_HSE06": {"columns": "x | Q in u½Å | the cell's energy in eV above its own minimum, of N_i(0) | of N_i(-1). Brackets mark a point that the curve leaves out, as one charge's electrons are changing their state there or before it, and a dash one that wasn't obtained.", "points": ["-1.57 | -5.08 | 2.629 | –", "-1.18 | -3.80 | 1.419 | (3.392)", "-0.78 | -2.52 | 0.605 | (2.534)", "-0.37 | -1.20 | 0.137 | (1.797)", "0.00 | 0.00 | 0.000 | 1.113", "0.25 | 0.81 | 0.063 | 0.664", "0.50 | 1.62 | 0.256 | 0.312", "0.75 | 2.43 | 0.586 | 0.082", "1.00 | 3.24 | 1.066 | 0.000", "1.33 | 4.31 | 1.963 | 0.167", "1.62 | 5.23 | 3.018 | 0.631", "1.89 | 6.12 | 4.330 | 1.434", "2.16 | 6.98 | (5.929) | 2.636"]}, "host_crystal": {"primitive_cell_Å": ["0.0000 3.0398 0.0000", "-1.3888 0.0000 5.6410", "6.1283 -1.5199 0.0022"], "supercell_matrix": [[-2, -2, -1], [-4, 1, 0], [1, -1, -2]], "nearest_image_Å": 12.6, "means_over_directions_in_r²SCAN": {"optical_permittivity": 3.78, "static_permittivity": 11.0, "mean_longitudinal_optical_phonon_meV": 80}, "masses_of_one_band_and_valley_in_HSE06": {"electron": {"density_of_states": 0.27, "harmonic_mean": 0.27}, "hole": {"density_of_states": 3.7, "harmonic_mean": 3.6}}}, "notes_on_the_results": {"notes_with_values_in_HSE06_unless_they_name_another_method": ["This N_i(-1) lies 1.05 eV above the lowest that was found at that charge, and so is metastable. The level between the two charges' lowest states is at 2.72 eV from the valence band's edge.", "At the other charge's structure N_i(-1) has a lower electronic state than the one whose values are given: by 0.09 eV in r²SCAN (net spin 0 μB)."]}, "run_times": ["HSE06 relaxation and search for lower electronic states in our DFT code, 4 runs (171 atoms): 20 to 40 s each on one H200.", "HSE06 in our DFT code: both charges' relaxations, the points of both curves, and the searches for lower electronic states (171 atoms): 204 s on one H200.", "HSE06 relaxation of the perfect supercell, and band edges in the primitive cell, in our DFT code (170 atoms): 19 s on one H200.", "HSE06 electron–phonon couplings with the band edges in our DFT code (171 atoms): 139 s on one H200.", "DD-r²SCAN in our DFT code: both charges' relaxations, the points of both curves, and the searches for lower electronic states (171 atoms): 234 s on one H200.", "DD-r²SCAN relaxation of the perfect supercell, and band edges in the primitive cell, in our DFT code (170 atoms): 17 s on one H200.", "HISS in our DFT code: both charges' relaxations, the points of both curves, and the searches for lower electronic states (171 atoms): 247 s on one H200.", "HISS relaxation of the perfect supercell, and band edges in the primitive cell, in our DFT code (170 atoms): 51 s on one H200.", "r²SCAN in our DFT code: both charges' relaxations, the points of both curves, and the searches for lower electronic states (171 atoms): 848 s on 32 vCPUs (Intel Xeon).", "r²SCAN relaxation of the perfect supercell, and band edges in the primitive cell, in our DFT code (170 atoms): 20 s on 32 vCPUs (AMD EPYC)."]}